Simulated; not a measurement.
{"formula": "Ru6Ga5Sb", "space_group": "Immm", "property": "optical response and colour of a metal", "method": {"name": "r²SCAN", "program": "dft", "known_error": "In our tests on 21 metals, its reflectance near 633 nm missed the measured one by 4 percentage points in the median, but by 19 to 28 in copper, TiN and AuAl₂, and in an earlier test by 38 in VN."}, "notes": ["The spectrum is that of independent particles, without local fields or spin–orbit coupling. The free electrons' damping isn't calculated, but taken as 0.1 eV. The transitions between bands are smeared by 0.1 eV, and their lifetimes, which would smooth peaks and dips, are left out.", "A reflectance is a flat surface's at normal incidence, and the colour is that of its mirror reflection in daylight. They and ε are means over polarisations. The film is free-standing and has that mean ε, and the sunlight is AM1.5G. The sphere is far smaller than the wavelength, and a value for a range is a mean over photon energy. The dip is the lowest clear local minimum from 390 to 750 nm, and its place is only rough.", "The lowest plasmon is taken as the first energy at which ε₁ rises through zero with an ε₂ under 2, or under 5 if that zero is sharp. The strongest peak of energy loss can lie far higher."], "values": {"unscreened_plasma_energy_of_free_electrons_eV": 6.19, "least_unscreened_plasma_energy_over_polarisations_eV": 5.94, "polarisation_of_plasmon_and_onset": "none, as they are those of the mean ε", "lowest_plasmon_eV": 1.67, "interband_onset_eV": null, "width_of_clear_window_above_plasmon_eV": 0.0, "reflectance_percent": {"450 nm": 45, "550 nm": 42, "633 nm": 33, "650 nm": 31}, "permittivity_at_633_nm": {"ε1": 6.9, "ε2": 8.2}, "dip_in_reflectance": {"wavelength_nm": 700, "reflectance_percent": 26}, "interband_ε2": {"0.5 eV": 29, "0.75 eV": 8.7, "1 eV": 4.6, "1.25 eV": 2.9, "1.5 eV": 3.1, "2 eV": 8.5, "3 eV": 12, "5 eV": 5.6}, "colour_CIELAB": {"L*": 70, "a*": -7, "b*": -5, "C*": 9}, "sunlight_absorbed_by_an_opaque_piece_percent": 41, "daylight_through_a_10_nm_film_percent": 33, "width_of_hyperbolic_range_eV": 0.0, "absorption_of_a_small_sphere_in_water_um2_per_um3": {"400 to 700 nm": 14, "700 to 1350 nm": 13}, "mean_interband_ε2_from_800_to_2500_nm": 7.2}, "structure": {"cell": {"a": 4.291, "b": 6.069, "c": 12.883}, "sites": [["Ru", "4g", 0, 0.2464, 0], ["Ru", "8l", 0, 0.2511, 0.3327], ["Ga", "2b", 0, 0.5, 0.5], ["Ga", "4i", 0, 0, 0.167], ["Ga", "4j", 0.5, 0, 0.3291], ["Sb", "2c", 0.5, 0.5, 0]], "relaxed_in": "r²SCAN", "starting_structure": "a calculated one from the Alexandria database"}, "ground_state": {"method": "r²SCAN", "program": "dft", "energy_above_hull_meV_per_atom": 25, "magnetic_order": "none"}, "notes_on_the_results": {"notes": ["The free electrons' plasma energy is 6.19 eV (6.4 along a, 6.2 along b and 5.9 along c). With the transitions between bands, the lowest plasmon lies at 1.67 eV, where the mean ε₁ rises through zero and ε₂, with the free electrons' part, is 4.9. With such a loss a zero counts only if its width is under a fifth of its energy, and this one's width is 0.33 eV. By axis, the lowest plasmons are: none under 8 eV (a zero at 1.67 eV is too damped) along a, none under 8 eV (a zero at 1.68 eV is too damped) along b and 1.67 eV along c.", "Up to 8 eV, the mean ε₂ of the transitions between bands has local peaks of 17 at 2.5 eV and 12 at 7.5 eV. It is already over 1 at 0.3 eV, the lowest energy that is looked at, so no onset is given. It is over 1 at the plasmon, so no clear window, in which it would stay under 1, opens there.", "Between 0.5 and 5 eV, a small sphere of it in water absorbs with its most prominent peak at 1.56 eV, where its cross-section for each volume is 38 μm² per μm³ and ε is −3.5 + 4.1i for the polarisation that absorbs most. By 5 eV that cross-section has risen further, to 49. The sphere's plasmon needs ε₁ near −3.5 and a small ε₂.", "From 3.96 eV to 4.09 eV, ε₁ is negative for one polarisation and positive for another, and that is the widest of several such stretches. But to count as hyperbolic it has to be larger in size than ε₂ in both, and no such range is 0.05 eV wide. Within that stretch it comes nearest at 4.04 eV, where ε is 0.30 + 11i along a, −0.31 + 11i along b and 0.16 + 11i along c."]}, "run_times": {"this_property": ["r²SCAN single point with independent-particle optics (12 atoms, 360 k-points, 180-point k-mesh for the optics, 173 bands, k·p interpolation between the k-points): 3.2 min on 4 vCPUs (AMD EPYC)."]}}